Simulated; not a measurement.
{"formula": "BaAu4In2Ga", "space_group": "R-3m", "property": "optical response and colour of a metal", "method": {"name": "r²SCAN", "program": "dft", "known_error": "In our tests on 21 metals, its reflectance near 633 nm missed the measured one by 4 percentage points in the median, but by 19 to 28 in copper, TiN and AuAl₂, and in an earlier test by 38 in VN."}, "notes": ["The spectrum is that of independent particles, without local fields or spin–orbit coupling. The free electrons' damping isn't calculated, but taken as 0.1 eV. The transitions between bands are smeared by 0.1 eV, and their lifetimes, which would smooth peaks and dips, are left out.", "A reflectance is a flat surface's at normal incidence, and the colour is that of its mirror reflection in daylight. They and ε are means over polarisations. The film is free-standing and has that mean ε, and the sunlight is AM1.5G. The sphere is far smaller than the wavelength, and a value for a range is a mean over photon energy. The dip is the lowest clear local minimum from 390 to 750 nm, and its place is only rough.", "r²SCAN puts the filled d bands of Au too high, so any transitions from them begin too low, in a true metal by some tenths of an eV.", "The lowest plasmon is taken as the first energy at which ε₁ rises through zero with an ε₂ under 2, or under 5 if that zero is sharp. The strongest peak of energy loss can lie far higher. Over 8 eV ε₁ often grazes zero, so the plasmon can be many eV wide, and another zero could have counted. Its energy hasn't been tested against measurement."], "values": {"unscreened_plasma_energy_of_free_electrons_eV": 4.96, "least_unscreened_plasma_energy_over_polarisations_eV": 2.28, "polarisation_of_plasmon_and_onset": "across c", "lowest_plasmon_eV": 10.41, "interband_onset_eV": null, "reflectance_percent": {"450 nm": 69, "550 nm": 72, "633 nm": 66, "650 nm": 65}, "permittivity_at_633_nm": {"ε1": -9.5, "ε2": 25}, "dip_in_reflectance": {"wavelength_nm": 650, "reflectance_percent": 65}, "interband_ε2": {"0.5 eV": 63, "0.75 eV": 56, "1 eV": 43, "1.25 eV": 34, "1.5 eV": 34, "2 eV": 25, "3 eV": 10, "5 eV": 3.5}, "plasmonic_quality_−ε1/ε2_at_633_nm": 0.38, "colour_CIELAB": {"L*": 87, "a*": -4, "b*": 1, "C*": 4}, "sunlight_absorbed_by_an_opaque_piece_percent": 31, "daylight_through_a_10_nm_film_percent": 19, "width_of_hyperbolic_range_eV": 0.0, "absorption_of_a_small_sphere_in_water_um2_per_um3": {"400 to 700 nm": 12, "700 to 1350 nm": 3.2}, "mean_interband_ε2_from_800_to_2500_nm": 45}, "structure": {"cell": {"a": 4.65, "c": 29.829}, "sites": [["Ba", "3a", 0, 0, 0], ["Au", "6c", 0, 0, 0.1445], ["Au", "6c", 0, 0, 0.4068], ["In", "6c", 0, 0, 0.2434], ["Ga", "3b", 0, 0, 0.5]], "relaxed_in": "r²SCAN", "starting_structure": "a calculated one from the Alexandria database"}, "ground_state": {"method": "r²SCAN", "program": "dft", "energy_above_hull_meV_per_atom": 125, "magnetic_order": "none"}, "notes_on_the_results": {"notes": ["The free electrons' plasma energy is 4.96 eV (5.9 across c and 2.3 along c). The plasmon is given for light polarised across c, where the crystal conducts best. With the transitions between bands, the lowest plasmon lies at 10.41 eV, where that polarisation's ε₁ rises through zero and ε₂, with the free electrons' part, is 1.3.", "Up to 8 eV, the mean ε₂ of the transitions between bands has a local peak of 65 at 0.6 eV. For light polarised across c, the ε₂ of the transitions between bands is already over 1 at 0.3 eV, the lowest energy that is looked at, so no onset is given. A clear window, in which it stays under 1 just above the plasmon, is looked for only where the plasmon lies under 5 eV.", "At 633 nm, by axis, ε is −18 + 26i across c and 8.1 + 23i along c. Depending on the polarisation, it reflects 73% across c and 52% along c, a contrast of 20 points by the unrounded values.", "Between 0.5 and 5 eV, a small sphere of it in water absorbs with its most prominent peak at 4.18 eV, where its cross-section for each volume is 126 μm² per μm³ and ε is −3.0 + 2.8i for the polarisation that absorbs most. The sphere's plasmon needs ε₁ near −3.5 and a small ε₂.", "From 0.33 eV to 2.27 eV, ε₁ is negative for one polarisation and positive for another, and that is the widest of several such stretches. But to count as hyperbolic it has to be larger in size than ε₂ in both, and no such range is 0.05 eV wide. Within that stretch it comes nearest at 0.40 eV, where ε is −106 + 119i across c and 17 + 18i along c."]}, "run_times": {"this_property": ["r²SCAN single point with independent-particle optics (8 atoms, 392 k-points, 122 bands, k·p interpolation between the k-points): 2.3 min on 4 vCPUs (Intel Xeon)."]}}